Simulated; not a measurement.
{"material": "amorphous SiO₂/largely crystalline HfO₂ with an oxide layer of 50% Sc and 50% Te", "family": "dipole layers between amorphous silica and largely crystalline hafnia", "design": {"dopant": "Sc", "codopant": "Te", "share": 50}, "added_cations_1e14_per_cm2": {"Sc": 3.63, "Te": 3.63}, "method": "Learned potentials made this structure. NEP89 quenched the two films, and PET-MAD relaxed them, and then, with every mass set to 25 u, melted the middle of the stack at 5000 K, held it at 3200 K for 4.5 ps, cooled it to 1400 K in 9 ps and then to 100 K, and relaxed it. r²SCAN at 500 eV (PAW, Γ point, dipole correction) then relaxed it for up to 12 steps, towards 0.12 eV/Å. Atoms tagged 0 stayed where the potentials put them, and those tagged 2 moved as one body. The undoped stacks' and crystalline oxides' values were calculated beforehand in the DFT code, with the same PAW files. A threshold shift is the vacuum step of a blank, which is the same stack with a layer of HfO₂, less this stack's.", "check_against_measurements": "This method missed its check: for six elements, differences between mean shifts were 0.32 V off, where 0.25 was allowed and predicting no change gives 0.44. That supports a large change's direction, and not its size. The other quantities are unchecked. Measured with Sc alone, in other stacks: −0.05 V for a whole film of its oxide, with fixed charge taken out (Adachi et al., ECS Transactions 11(4), 157, 2007). No measured shift was compared for Te.", "limits": "There is no silicon channel, gate metal or fixed charge, and the layer was put at the interface by hand. The potentials have no explicit long-range electrostatics. PET-MAD's energies favour large dipoles more than r²SCAN's do, so it probably exaggerates differences between layers. The slab's free faces can set its gap. The melt's height is fixed by an assumed volume for each oxide, which the added thickness mostly repeats.", "note": "This is one small glass. Its step scatters from glass to glass by 0.6 to 1.2 V, depending on the layer, so only the mean of many is a prediction. A state's shares are as the DFT code divides it among the atoms, and another division would give other shares.", "zero_of_the_shifts": "The blank only adds HfO₂ to HfO₂, which should shift nothing, yet its vacuum step lies 0.26 ± 0.05 V from that of the stack with no layer, for an unknown cause. So the zero of these shifts is unsure by about that much, and those from the blank were mostly more negative than the measured ones.", "threshold_shift_of_all_cells_V": {"mean": -0.511, "standard_error": 0.065, "cells": 126, "mean_from_the_stack_with_no_layer": -0.248}, "r2SCAN": {"vacuum_step_hafnia_less_silica_eV": -1.919, "slab_gap_eV": 3.378, "highest_filled_state_shares": {"O": 0.95, "Si": 0.03, "Hf": 0.0, "Sc": 0.02, "Te": 0.0}, "lowest_empty_state_shares": {"O": 0.44, "Si": 0.0, "Hf": 0.1, "Sc": 0.03, "Te": 0.43}, "threshold_shift_V": 0.274, "largest_force_left_eV_per_angstrom": 0.059, "dopants": {"Sc": {"effective_coordination_number": 4.39, "oxygen_bond_angstrom": 2.036, "share_of_its_oxygens_on_Si": 0.35, "share_of_its_oxygens_on_Hf": 0.29}, "Te": {"effective_coordination_number": 2.96, "oxygen_bond_angstrom": 1.877, "share_of_its_oxygens_on_Si": 0.08, "share_of_its_oxygens_on_Hf": 0.42}}, "Si_O_Si_bridges": 45, "oxygens_on_one_Si": 6, "O_O_bonds": 0}, "structure_from_the_learned_potentials": {"cell_angstrom": [10.5, 10.5, 29.0], "elements": "O Si Si O O Si Si O O Si O O Si O O O O O Si O O O O O O O O O Si O O Si O O O Si Si O O O Si O O O Si O O Si O O Si Si Si O Si O O O O Si O O Si Si Si O Si Si O O O O O O Hf O Hf Hf O O O O Hf Hf O Hf O O O O O O Hf Hf O O Hf Hf O O Hf O O Hf Hf O O O O Hf Hf O O Hf O O Hf O O O O O Hf O O Hf O Hf O Hf O O O O Hf O O O Hf O O O O Hf O Sc O O Te O O Te Te O O Sc O O Te O O O O Sc O Sc", "tags": "0111010000010110100011110101010100000000111101111010001110010101110110011122112221212211122212112211221222211112112111221212121112222212112211211111111111111111111111", "positions_angstrom": [[0.079, 10.281, 7.46], [7.676, 9.83, 12.071], [7.423, 5.584, 10.494], [0.961, 3.638, 9.613], [1.404, 2.57, 7.256], [6.613, 3.183, 8.91], [5.028, 10.358, 6.824], [2.867, 2.865, 5.146], [10.083, 4.404, 7.479], [9.795, 4.608, 5.868], [2.537, 8.238, 8.228], [6.872, 4.778, 9.201], [1.362, 2.436, 5.634], [8.689, 8.638, 11.599], [4.19, 0.494, 10.579], [9.0, 10.304, 5.3], [8.568, 6.652, 9.966], [5.268, 10.115, 8.403], [1.043, 3.939, 8.056], [8.203, 4.44, 5.517], [8.524, 9.224, 8.995], [3.54, 6.483, 11.717], [0.367, 2.291, 11.765], [0.195, 8.433, 9.922], [4.459, 1.349, 6.52], [0.653, 10.174, 12.003], [0.972, 0.906, 5.244], [4.56, 8.314, 10.133], [0.024, 10.211, 5.822], [1.469, 4.759, 11.915], [4.045, 9.175, 6.291], [4.448, 2.108, 10.758], [6.815, 3.069, 7.3], [0.403, 8.743, 5.301], [2.076, 5.134, 7.661], [9.358, 0.05, 8.512], [3.682, 5.298, 7.883], [0.218, 3.483, 5.107], [10.279, 6.094, 5.418], [7.656, 1.917, 5.181], [4.624, 6.735, 10.495], [5.297, 10.258, 15.545], [7.596, 2.352, 9.861], [2.954, 2.716, 11.067], [0.621, 7.326, 6.041], [4.144, 5.616, 9.41], [5.46, 2.441, 11.966], [5.163, 9.83, 10.002], [6.52, 9.924, 10.912], [2.228, 7.192, 5.83], [1.114, 8.952, 12.96], [4.264, 2.882, 5.992], [7.805, 0.562, 6.046], [8.265, 0.832, 7.591], [10.218, 0.831, 11.364], [5.086, 2.72, 9.38], [7.904, 4.61, 11.673], [6.435, 10.212, 6.042], [4.238, 3.925, 7.249], [1.928, 6.266, 11.488], [4.31, 6.599, 7.129], [1.609, 6.436, 9.908], [3.308, 7.849, 6.839], [1.471, 3.326, 11.103], [1.172, 7.643, 8.901], [10.098, 0.771, 9.757], [7.058, 3.302, 5.729], [9.087, 8.173, 10.1], [2.5, 9.277, 13.674], [5.545, 3.432, 5.112], [0.199, 7.421, 7.626], [8.661, 0.714, 11.916], [9.52, 6.925, 20.283], [7.598, 2.214, 18.721], [4.24, 3.76, 22.367], [0.358, 3.762, 23.841], [5.888, 8.957, 19.816], [3.3, 7.488, 18.43], [5.655, 5.514, 21.884], [3.125, 5.509, 22.079], [2.799, 0.258, 23.889], [7.242, 7.941, 17.15], [6.903, 2.009, 23.467], [8.684, 3.812, 18.14], [8.377, 5.51, 22.079], [6.904, 9.008, 23.467], [8.037, 7.157, 14.492], [7.181, 5.114, 18.563], [1.712, 3.997, 19.919], [8.049, 7.258, 23.891], [5.608, 3.762, 23.839], [5.652, 2.012, 21.882], [0.425, 5.531, 19.804], [1.654, 9.007, 23.469], [0.018, 1.997, 15.03], [9.604, 3.767, 20.156], [1.654, 5.508, 23.47], [4.241, 7.26, 22.368], [2.748, 0.289, 16.411], [8.509, 3.716, 16.154], [1.654, 2.009, 23.467], [0.358, 0.262, 23.84], [2.485, 7.996, 16.599], [9.491, 3.759, 22.367], [9.49, 7.261, 22.367], [0.357, 7.264, 23.843], [0.403, 2.013, 21.884], [3.184, 5.776, 14.645], [2.077, 1.579, 18.638], [8.394, 7.057, 18.472], [5.589, 5.548, 19.675], [3.126, 9.008, 22.079], [4.243, 5.716, 18.09], [1.235, 1.702, 16.626], [8.049, 0.258, 23.89], [5.062, 3.641, 20.077], [8.907, 0.372, 18.43], [5.153, 1.461, 17.825], [2.799, 7.256, 23.892], [3.126, 2.011, 22.078], [6.882, 7.263, 19.849], [8.376, 9.01, 22.079], [3.443, 0.2, 18.342], [2.8, 3.758, 23.893], [4.536, 0.317, 20.177], [9.49, 0.26, 22.366], [4.704, 9.004, 18.163], [5.965, 1.829, 19.77], [9.813, 0.675, 20.141], [4.239, 0.26, 22.366], [5.607, 0.264, 23.84], [0.405, 5.514, 21.885], [8.376, 2.01, 22.077], [5.607, 7.263, 23.843], [0.662, 8.679, 17.642], [0.404, 9.013, 21.883], [4.359, 7.273, 20.223], [7.121, 10.454, 19.582], [6.904, 5.508, 23.469], [5.654, 9.012, 21.884], [2.172, 9.293, 18.915], [10.03, 7.466, 16.438], [8.05, 3.758, 23.892], [0.665, 2.331, 19.856], [0.065, 10.473, 17.105], [6.91, 8.709, 15.362], [1.159, 7.429, 12.321], [7.933, 2.455, 13.826], [4.987, 5.941, 14.111], [10.402, 8.769, 14.086], [10.174, 2.316, 17.976], [9.365, 3.384, 14.502], [9.86, 7.008, 14.625], [9.373, 8.873, 18.612], [5.119, 7.685, 14.94], [7.397, 2.664, 11.798], [7.185, 9.684, 13.56], [1.456, 6.883, 18.777], [6.149, 1.334, 16.109], [9.763, 5.493, 18.103], [7.633, 0.313, 16.606], [2.343, 3.302, 16.368], [5.415, 4.706, 15.492], [3.578, 4.748, 16.369], [6.116, 6.449, 11.029], [3.51, 9.145, 15.303]]}, "structure_after_r2SCAN": {"cell_angstrom": [10.5, 10.5, 29.0], "elements": "O Si Si O O Si Si O O Si O O Si O O O O O Si O O O O O O O O O Si O O Si O O O Si Si O O O Si O O O Si O O Si O O Si Si Si O Si O O O O Si O O Si Si Si O Si Si O O O O O O Hf O Hf Hf O O O O Hf Hf O Hf O O O O O O Hf Hf O O Hf Hf O O Hf O O Hf Hf O O O O Hf Hf O O Hf O O Hf O O O O O Hf O O Hf O Hf O Hf O O O O Hf O O O Hf O O O O Hf O Sc O O Te O O Te Te O O Sc O O Te O O O O Sc O Sc", "tags": "0111010000010110100011110101010100000000111101111010001110010101110110011122112221212211122212112211221222211112112111221212121112222212112211211111111111111111111111", "positions_angstrom": [[0.079, 10.281, 7.46], [7.677, 9.919, 12.049], [7.418, 5.61, 10.488], [0.986, 3.67, 9.618], [1.404, 2.57, 7.256], [6.61, 3.214, 8.907], [5.028, 10.358, 6.824], [2.867, 2.865, 5.146], [10.083, 4.404, 7.479], [9.795, 4.608, 5.868], [2.537, 8.238, 8.228], [6.882, 4.809, 9.185], [1.362, 2.436, 5.634], [8.674, 8.705, 11.604], [4.17, 0.533, 10.565], [9.0, 10.304, 5.3], [8.567, 6.682, 9.996], [5.268, 10.115, 8.403], [1.043, 3.939, 8.056], [8.203, 4.44, 5.517], [8.515, 9.235, 8.999], [3.536, 6.529, 11.712], [0.366, 2.358, 11.754], [0.189, 8.462, 9.92], [4.459, 1.349, 6.52], [0.67, 10.244, 11.948], [0.972, 0.906, 5.244], [4.568, 8.353, 10.159], [0.024, 10.211, 5.822], [1.461, 4.818, 11.935], [4.045, 9.175, 6.291], [4.446, 2.142, 10.765], [6.815, 3.069, 7.3], [0.403, 8.743, 5.301], [2.076, 5.134, 7.661], [9.358, 0.05, 8.512], [3.682, 5.298, 7.883], [0.218, 3.483, 5.107], [10.279, 6.094, 5.418], [7.656, 1.917, 5.181], [4.618, 6.764, 10.484], [5.318, 10.625, 15.525], [7.587, 2.388, 9.867], [2.97, 2.783, 11.097], [0.621, 7.326, 6.041], [4.134, 5.636, 9.411], [5.464, 2.44, 11.974], [5.155, 9.872, 10.002], [6.52, 10.007, 10.896], [2.228, 7.192, 5.83], [1.132, 9.053, 12.938], [4.264, 2.882, 5.992], [7.805, 0.562, 6.046], [8.265, 0.832, 7.591], [10.228, 0.903, 11.339], [5.084, 2.766, 9.392], [7.898, 4.637, 11.671], [6.435, 10.212, 6.042], [4.238, 3.925, 7.249], [1.92, 6.329, 11.506], [4.31, 6.599, 7.129], [1.598, 6.473, 9.926], [3.308, 7.849, 6.839], [1.484, 3.388, 11.114], [1.163, 7.664, 8.9], [10.083, 0.808, 9.741], [7.058, 3.302, 5.729], [9.083, 8.203, 10.115], [2.505, 9.432, 13.652], [5.545, 3.432, 5.112], [0.199, 7.421, 7.626], [8.677, 0.792, 11.917], [9.502, 7.352, 20.265], [7.59, 2.681, 18.77], [4.238, 4.198, 22.348], [0.357, 4.201, 23.823], [5.871, 9.395, 19.784], [3.271, 7.932, 18.442], [5.654, 5.953, 21.866], [3.124, 5.948, 22.06], [2.798, 0.697, 23.871], [7.196, 8.451, 17.234], [6.902, 2.447, 23.449], [8.663, 4.24, 18.099], [8.376, 5.948, 22.061], [6.903, 9.446, 23.449], [8.016, 7.415, 14.621], [7.162, 5.555, 18.542], [1.702, 4.429, 19.876], [8.048, 7.696, 23.873], [5.607, 4.201, 23.821], [5.651, 2.451, 21.863], [0.407, 5.951, 19.787], [1.653, 9.446, 23.45], [-0.01, 2.392, 15.014], [9.592, 4.209, 20.13], [1.653, 5.947, 23.451], [4.24, 7.698, 22.35], [2.741, 0.712, 16.373], [8.479, 4.107, 16.1], [1.653, 2.447, 23.449], [0.357, 0.701, 23.822], [2.451, 8.401, 16.598], [9.49, 4.198, 22.349], [9.489, 7.7, 22.349], [0.356, 7.702, 23.825], [0.402, 2.452, 21.865], [3.113, 6.168, 14.629], [2.045, 1.987, 18.622], [8.378, 7.485, 18.494], [5.564, 5.985, 19.647], [3.125, 9.447, 22.061], [4.211, 6.161, 18.085], [1.204, 2.107, 16.606], [8.048, 0.697, 23.872], [5.039, 4.085, 20.067], [8.875, 0.809, 18.43], [5.148, 1.897, 17.789], [2.798, 7.695, 23.873], [3.124, 2.45, 22.06], [6.858, 7.697, 19.861], [8.375, 9.448, 22.061], [3.436, 0.645, 18.31], [2.799, 4.197, 23.874], [4.517, 0.754, 20.152], [9.489, 0.699, 22.348], [4.67, 9.438, 18.143], [5.94, 2.273, 19.754], [9.803, 1.113, 20.126], [4.238, 0.699, 22.348], [5.606, 0.702, 23.822], [0.404, 5.952, 21.866], [8.375, 2.449, 22.059], [5.606, 7.701, 23.824], [0.634, 9.122, 17.679], [0.403, 9.451, 21.865], [4.341, 7.716, 20.21], [7.098, 10.899, 19.574], [6.904, 5.947, 23.45], [5.654, 9.451, 21.866], [2.165, 9.738, 18.902], [9.971, 7.912, 16.484], [8.049, 4.197, 23.873], [0.645, 2.767, 19.835], [0.04, 10.902, 17.109], [6.869, 9.028, 15.385], [1.179, 7.512, 12.343], [7.879, 2.608, 13.884], [4.918, 6.307, 14.139], [10.407, 8.935, 14.054], [10.151, 2.752, 17.957], [9.263, 3.674, 14.438], [9.831, 7.26, 14.746], [9.354, 9.311, 18.637], [5.08, 8.019, 15.011], [7.396, 2.691, 11.804], [7.169, 9.844, 13.536], [1.426, 7.331, 18.789], [6.102, 1.737, 16.052], [9.745, 5.912, 18.078], [7.621, 0.841, 16.616], [2.266, 3.742, 16.396], [5.318, 5.089, 15.529], [3.475, 5.194, 16.392], [6.107, 6.464, 11.019], [3.491, 9.519, 15.302]]}, "run_times": ["melt and quench of 2 cells with the learned potential PET-MAD, 64 runs (166 atoms): 2,055 to 4,814 s each on 4 vCPUs (AMD EPYC, Intel Xeon).", "r²SCAN relaxation, 128 runs (166 atoms): 116 to 928 s each on 16 vCPUs (AMD EPYC, Intel Xeon).", "HSE06 single point, 4 runs (166 atoms): 445 to 542 s each on 16 vCPUs (AMD EPYC)."]}